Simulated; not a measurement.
{"formula": "KTl2TiBr6", "space_group": "P-1", "property": "Bader charges", "method": {"name": "r²SCAN+U+rVV10 (U = 1.4 eV on Ti), with Bader's analysis of the density", "program": "our DFT code", "known_error": "In our tests on over 100 crystals, our DFT code's and VASP's mean charges of an element differed by 0.01 e in the median, and by about 0.3 e at most, in perchlorates, where our DFT code's match a calculation with all the electrons."}, "notes": ["A Bader charge is not an oxidation state: in a salt it's usually smaller, and in an alloy it also counts how the atoms share the space.", "Our own script averages the atoms' charges, and gives any maximum of the density on a bond between two like atoms of a non-metal or metalloid to those atoms.", "The values leave out spin–orbit coupling.", "The remaining notes are on the crystal's structure and ground state.", "In our tests on five chlorides and bromides, the gap in r²SCAN with a U was up to 1.5 eV too narrow.", "r²SCAN+U+rVV10 can choose the wrong magnetic order, or give one to a crystal that really has none.", "A U can give moments to a compound with one d electron that really has none, as it does the metal SrVO₃, and VO₂, whose ions really pair.", "With a U, an order of the d orbitals can distort a crystal far more than it really does."], "caution": "The crystal's structure or ground state is in some doubt; see the notes after the results.", "values": {"mean_charges_e": {"K": 0.84, "Tl": 0.72, "Ti": 1.82, "Br": -0.68}, "mean_basin_volumes_Å3": {"K": 21.3, "Tl": 35.1, "Ti": 10.3, "Br": 38.3}}, "structure": {"cell": {"a": 7.365, "b": 7.457, "c": 7.489, "alpha": 66.48, "beta": 66.64, "gamma": 66.59}, "sites": [["K", "1a", 0, 0, 0], ["Tl", "2i", 0.2643, 0.2561, 0.2677], ["Ti", "1h", 0.5, 0.5, 0.5], ["Br", "2i", 0.1779, 0.3682, 0.6893], ["Br", "2i", 0.3014, 0.8205, 0.6336], ["Br", "2i", 0.3719, 0.6944, 0.1796]], "relaxed_in": "r²SCAN+U+rVV10 (U = 1.4 eV on Ti)", "starting_structure": "a calculated one from the Alexandria database"}, "ground_state": {"method": "r²SCAN+U+rVV10", "program": "our DFT code", "energy_above_hull_meV_per_atom": 19, "magnetic_order": "ferromagnetic", "kind_of_order_is_decided_in_this_method": false}, "notes_on_the_results": {"notes": ["The remaining notes are on the crystal's structure and ground state.", "The crystal's relaxation began in space group R3 with 10 atoms in the primitive cell, and didn't keep that symmetry.", "The magnetic order is undecided, since the lowest states are too close to rank with confidence. The spins lie 7.4 Å or more apart and hardly couple, so they would be paramagnetic at all but the lowest temperatures.", "The gap depends on the order: in r²SCAN+U+rVV10 and on the same k-points, another state, with opposed spins and no net moment, has a gap that is 0.21 eV wider."]}, "run_times": {"this_property": ["Our DFT code, r²SCAN+U+rVV10 single point with Bader charges (10 atoms, 144 k-points, spin-polarised): 22 s on 16 vCPUs (AMD EPYC)."]}}